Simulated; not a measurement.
{"formula": "Ca2NiPd4Ge3", "space_group": "P-4m2", "property": "band gap", "method": {"name": "HSE06, without phonons or spin–orbit coupling", "program": "dft", "known_error": "In our tests HSE06 closed several narrow gaps, of up to 0.3 eV, and an optical one of 0.75 eV. A zero can also be false where the real crystal has a lower symmetry."}, "caution": "The crystal's structure or ground state is in some doubt; see the notes after the results.", "structure": {"cell": {"a": 4.135, "c": 10.562}, "sites": [["Ca", "2g", 0, 0.5, 0.241], ["Ni", "1a", 0, 0, 0], ["Pd", "1c", 0.5, 0.5, 0.5], ["Pd", "1d", 0, 0, 0.5], ["Pd", "2g", 0, 0.5, 0.8649], ["Ge", "1b", 0.5, 0.5, 0], ["Ge", "2g", 0, 0.5, 0.6345]], "relaxed_in": "r²SCAN", "starting_structure": "a calculated one from the Alexandria database"}, "values": {"band_gap_eV": 0.0}, "ground_state": {"method": "r²SCAN", "program": "dft", "energy_above_hull_meV_per_atom": 98, "band_gap_eV": 0.0, "magnetic_order": "antiferromagnetic", "kind_of_order_is_decided_in_this_method": false}, "notes_on_the_results": {"notes": ["The remaining notes are on the crystal's structure and ground state.", "The magnetic order is undecided, since the lowest states are too close to rank with confidence. Only some starts reach its moments, and DFT often gives such a metal moments that the real one lacks, so this one's may not be real."]}, "run_times": {"this_property": ["HSE06 single point with band energies (20 atoms, 50 k-points, bands at 8 k-points, spin-polarised): 4.9 min on 32 vCPUs (Intel Xeon)."]}}